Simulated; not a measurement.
{"formula": "Cs3Cd2Cl7", "space_group": "I4/mmm", "property": "effective masses", "method": {"name": "r²SCAN+rVV10 without spin–orbit coupling or phonons, as the bare bands' conductivity masses, averaged over each edge's carriers at 300 K", "program": "The DFT code and BoltzTraP2 26.3.1", "known_error": "In our tests against HSE06 with spin–orbit coupling, r²SCAN's mean masses were 8% off for the electrons of 12 semiconductors and 13% off for the holes of nine, which were mostly too light."}, "notes": ["A carrier's mass is the harmonic mean over directions.", "The distance to the next band is the least at one k-point, among the states within 0.1 eV of the edge.", "Values are capped at 50 mₑ. A heavier mass is only rough, and the interpolation's noise can make it far too light.", "Coordinates of k are in the reciprocal axes of the conventional cell.", "The remaining notes are on the crystal's structure and ground state.", "The gap of a halide in r²SCAN+rVV10 is typically 25 to 35% too narrow, by our tests."], "structure": {"cell": {"a": 5.228, "c": 27.181}, "sites": [["Cs", "2a", 0, 0, 0], ["Cs", "4e", 0, 0, 0.1815], ["Cd", "4e", 0, 0, 0.4027], ["Cl", "2b", 0, 0, 0.5], ["Cl", "4e", 0, 0, 0.3079], ["Cl", "8g", 0, 0.5, 0.0936]], "relaxed_in": "r²SCAN+rVV10", "starting_structure": "a calculated one, made by putting other elements into a structure from the Materials Project or the Crystallography Open Database and relaxing it with the learned potential PET-OMat"}, "values": {"electron_mass_mₑ": 0.49, "electron_masses_by_direction_mₑ": {"in the ab plane": 0.36, "along c": 1.7}, "electron_density_of_states_mass_mₑ": 0.54, "effective_density_of_conduction_states_at_300_K_per_cm3": 1e+19, "conduction_bottom_at": "Γ", "distance_to_the_next_conduction_band_eV": 1.13, "hole_mass_mₑ": 1.9, "hole_masses_by_direction_mₑ": {"in the ab plane": 1.3, "along c": "over 50"}, "hole_density_of_states_mass_mₑ": 7.4, "effective_density_of_valence_states_at_300_K_per_cm3": 5e+20, "valence_top_at": "zone-boundary point k = (0.5, 0.5, 0.5)", "distance_to_the_next_valence_band_eV": 0.0}, "ground_state": {"method": "r²SCAN+rVV10", "program": "dft", "energy_above_hull_meV_per_atom": 0, "magnetic_order": "none"}, "notes_on_the_results": {"notes": ["Holes, whose edge lies at the zone-boundary point k = (0.5, 0.5, 0.5): 1.26 mₑ in the ab plane and 54 along c, with a harmonic mean of 1.86. Their density-of-states mass, with all bands and valleys, is 7.36 mₑ. At the edge's own wavevector, the next band lies 0.01 eV lower. Among the states within 0.1 eV of the edge, that vertical distance falls to zero."]}, "run_times": {"this_property": ["r²SCAN+rVV10 single point with band energies, 2 runs (12 atoms, 25 k-points): 13 s (bands at 1 k-point) and 17 s (bands at 21 k-points) on 4 vCPUs (Intel Xeon).", "r²SCAN+rVV10 single point with band energies, 5 runs (12 atoms, 25 k-points): from 9 s (bands at 186 k-points) to 21 s (bands at 320 k-points) on 16 vCPUs (AMD EPYC), summing to 67 s.", "BoltzTraP2, band interpolation and Boltzmann transport (12 atoms, 8 bands, 544 irreducible k-points): 12 s on 4 vCPUs (AMD EPYC).", "Together these used 21 vCPU-minutes."]}}